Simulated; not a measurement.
{"formula": "Bi6Ti3TeO18", "space_group": "P1", "property": "band gap under pressure", "method": {"name": "r²SCAN, from cells of slightly less and more volume with the shape and atoms relaxed, at 0 K", "program": "dft", "known_error": "In our tests of r²SCAN on nine mostly stiff crystals without moments, the gap's dE/d ln V was on average 1.0 eV from the measured one and its dE/dP 7 meV per GPa, though a soft crystal's error per GPa can be many times that."}, "notes": ["The slopes leave out spin–orbit coupling, which can change them."], "caution": "Some of these results are doubtful; see the notes after them.", "values": {"gap_slope_with_pressure_meV_per_GPa": 3.1, "gap_slope_with_log_volume_eV": -0.24, "least_direct_gap_slope_with_log_volume_eV": 0.79, "hydrostatic_bulk_modulus_GPa": 77.7}, "structure": {"cell": {"a": 5.355, "b": 5.39, "c": 13.001, "alpha": 90.06, "beta": 101.88, "gamma": 90.17}, "sites": [["Bi", "1a", 0, 0, 0], ["Bi", "1a", 0.069, 0.4882, 0.2043], ["Bi", "1a", 0.2771, 0.4822, 0.6084], ["Bi", "1a", 0.4698, 0.5054, 0.0008], ["Bi", "1a", 0.6044, -0.0001, 0.2019], ["Bi", "1a", 0.7654, 0.0079, 0.6141], ["Ti", "1a", 0.1909, 0.0474, 0.4177], ["Ti", "1a", 0.3586, 0.0377, 0.7761], ["Ti", "1a", 0.8703, 0.5439, 0.7802], ["Te", "1a", 0.6909, 0.5577, 0.4242], ["O", "1a", 0.0495, 0.0741, 0.2794], ["O", "1a", 0.0679, 0.281, 0.7287], ["O", "1a", 0.1135, 0.7778, 0.7322], ["O", "1a", 0.2752, 0.2644, 0.098], ["O", "1a", 0.287, 0.7645, 0.0971], ["O", "1a", 0.3372, 0.0809, 0.5824], ["O", "1a", 0.3895, 0.3635, 0.4119], ["O", "1a", 0.3886, 0.0427, 0.9122], ["O", "1a", 0.4837, 0.8557, 0.4077], ["O", "1a", 0.5686, 0.3401, 0.7514], ["O", "1a", 0.6441, 0.84, 0.7543], ["O", "1a", 0.6802, 0.5479, 0.2782], ["O", "1a", 0.6973, 0.5858, 0.5755], ["O", "1a", 0.7744, 0.2676, 0.0978], ["O", "1a", 0.7858, 0.7655, 0.0991], ["O", "1a", 0.9228, 0.287, 0.4628], ["O", "1a", 0.9734, 0.5407, 0.9157], ["O", "1a", 0.9861, 0.7785, 0.452]], "relaxed_in": "r²SCAN", "starting_structure": "a guess, made by putting other elements into another crystal's structure, and relaxing or resizing it with learned potentials"}, "ground_state": {"method": "r²SCAN", "program": "dft", "energy_above_hull_meV_per_atom": 0, "band_gap_eV": 2.87, "band_gap_with_spin_orbit_eV": 2.84, "magnetic_order": "none"}, "notes_on_the_results": {"notes": ["With 2% less and more volume (steps of 0.02 in ln V), and the shape and atoms relaxed, the pressure changes by +1.69 and −1.42 GPa, which is a bulk modulus of 77.7 GPa. Each 1% of volume changes a by 0.20%, b by 0.27% and c by 0.52%, and the angles too.", "The r²SCAN gap changes by +7 meV when squeezed and by −3 meV when stretched, so dE/d ln V is −0.24 eV and dE/dP is 3.1 meV per GPa. The two sides differ, so that slope is rough.", "The least direct gap changes by −19 meV when squeezed and by +12 meV when stretched, so its dE/d ln V is 0.79 eV and its dE/dP is −10.1 meV per GPa. The two sides differ, so that slope is rough.", "A slope of under 1 eV in the volume is within the method's error, so even its sign is unsure.", "The remaining notes are on the crystal's structure and ground state.", "Without spin–orbit coupling, a wide gap in r²SCAN of an oxide of Bi is typically within about 10% of the measured edge of absorption."]}, "run_times": {"this_property": ["r²SCAN relaxation in a fixed cell, 11 runs (28 atoms, 112 k-points): from 68 s (4 steps) to 3.2 min (9 steps) on 16 vCPUs, summing to 24 min.", "r²SCAN single point with band energies, 3 runs (28 atoms, bands at 58 k-points): from 18 s (32 k-points) to 28 s (30 k-points) on 16 vCPUs (AMD EPYC), summing to 71 s.", "Together these used 6.7 vCPU-hours."]}}